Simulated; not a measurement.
{"formula": "Cu3CdTi4O12", "space_group": "Im-3", "property": "the electronic and static permittivities, Born charges and optical vibrations at Γ", "method": {"name": "the dielectric response, starting from the crystal as relaxed in HSE06", "program": "our DFT code", "as_run": ["Our DFT code calculated the response to a field and the vibrations at Γ by perturbation theory in HSE06, for the relaxed crystal, in its magnetic order. The force constants come from a coarser k-mesh than usual, on which soft polar vibrations come out too soft."], "in_general": "Perturbation theory gives the electronic permittivity and, except in most magnets, the Born charges. Where it can't take the ground state's functional, another stands in. Harmonic vibrations give the ions' part. Against measurements, r²SCAN's electronic permittivity was typically 5% off (HSE06's 2%), at worst 31% high or 66% low, and the top frequency 3%. Across 120 crystals, r²SCAN's static permittivity was typically 4% off below 20, and 21% above. Our DFT code gives the electrons' response and force constants. A repeat uses VASP. Our own scripts take slopes where runs give only forces or Berry phases, impose symmetry and sum rules, find the modes, and apply Gonze and Lee's formulas."}, "notes": ["Our DFT code calculated the response to a field and the vibrations at Γ by perturbation theory in HSE06, for the relaxed crystal, in its magnetic order. The force constants come from a coarser k-mesh than usual, on which soft polar vibrations come out too soft."], "caution": "Some of these results are doubtful; see the notes after them.", "values": {"electronic_permittivity": null, "static_permittivity": null, "refractive_index": null, "birefringence": null, "lowest_optical_vibration_at_Γ_in_cm⁻¹": null, "highest_vibration_at_Γ_without_the_longitudinal_shift_in_cm⁻¹": null, "highest_vibration_at_Γ_with_the_longitudinal_shift_in_cm⁻¹": null}, "structure": {"cell": {"a": 7.372}, "sites": [["Cu", "6b", 0, 0.5, 0.5], ["Cd", "2a", 0, 0, 0], ["Ti", "8c", 0.25, 0.25, 0.25], ["O", "24g", 0, 0.18, 0.3037]], "relaxed_in": "HSE06", "starting_structure": "a measured one from the Crystallography Open Database"}, "notes_on_the_results": {"notes": ["This tool's values are printed only as calculated, and are too unsure to count as results. It has a soft vibration that may be polar, which may need a finer k-mesh than is used for a cell of this size.", "Electronic permittivity ε∞, with the ions held: 5.98. Well below the gap and above the vibrations, the mean gives a refractive index of 2.445.", "Born charges in e, as means over directions: Cu +2.11 (principal values +1.31, +2.43 and +2.58), Cd +2.71, Ti +6.59, O −2.95 (principal values −4.86, −2.30 and −1.69).", "The static permittivity is too unsure to count as a result. A polar vibration, at 43 cm⁻¹, is too near zero to tell whether the crystal would distort, since for such a vibration a real frequency under 60 cm⁻¹ can't be told from an imaginary one. As calculated, the static permittivity would be 490. The polar vibrations' mean frequency, weighted by what each adds and taken over inverse squares, is only roughly 47 cm⁻¹.", "Optical vibrations at Γ, without the longitudinal shift, run from 43 to 756 cm⁻¹, and number 57. The lowest one's kinetic energy is 50% Cd, 21% O, 16% Ti and 13% Cu, and the highest one's 100% O. With the field that a long polar wave brings, the polar vibrations reach 754 cm⁻¹ at most, so the highest frequency is still the 756 of one that isn't polar."], "on_the_method": {"caveats": ["This tool's values are printed only as calculated, and are too unsure to count as results. It has a soft vibration that may be polar, which may need a finer k-mesh than is used for a cell of this size.", "The static permittivity is too unsure to count as a result. A polar vibration, at 43 cm⁻¹, is too near zero to tell whether the crystal would distort, since for such a vibration a real frequency under 60 cm⁻¹ can't be told from an imaginary one."]}}, "run_times": {"this_calculation": ["Our DFT code, HSE06 DFPT Γ-point phonons with their ground state (40 atoms, 3×3×3 k-mesh, spin-polarised): 79 min on 32 vCPUs (AMD EPYC).", "Our DFT code, HSE06 single point (40 atoms, 3×3×3 k-mesh, spin-polarised): 1.9 min on 16 vCPUs (Intel Xeon).", "Our DFT code, HSE06 DFPT permittivity and Born charges with their ground state (40 atoms, 3×3×3 k-mesh, spin-polarised): 8.2 min on 32 vCPUs (AMD EPYC).", "Together these used 47 vCPU-hours."]}}